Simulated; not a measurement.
{"formula": "ZrCo2Ni4", "space_group": "I4/mmm", "property": "magnetocrystalline anisotropy and orbital moments", "method": {"name": "r²SCAN with spin–orbit coupling, in the projected form, by second variation, summed by tetrahedra", "program": "dft", "known_error": "On 20 ferromagnetic metals in our tests, given their measured structures and orders, it had the measured easy direction for 16 and the anisotropy constant within a factor of two for 10, but another order can reverse its sign. r²SCAN has no unique form for spins that can tilt. On 60 random magnets with small cells, in the DFT code but with smearing, older PAW data and coarser k-meshes, the spin–orbit part in its multicollinear form, which we trust less, differed from the projected form's by a median of 21%, and had the other sign for 6. In the projected form, second variation came within 10% of self-consistent runs for 56 of the 58 of those that had both."}, "notes": ["The anisotropy is for 0 K, and includes the dipolar energy. We haven't tested the orbital moments against measurements.", "The remaining notes are on the crystal's structure and ground state.", "r²SCAN puts the magnetic metals Cr, Fe and Co too low in energy beside many of their compounds, so one that has been made can seem unstable, most of all where that element is among its competing phases.", "r²SCAN can give a metal moments that are too large, or that the real one lacks, and can choose the wrong order."], "values": {"anisotropy_constant_MJ_per_m3": -0.41, "anisotropy_energy_meV_per_magnetic_atom": -0.11, "easy_plane_at_right_angles_to": "c", "direction_is_clear_of_the_k_point_error": true, "field_that_turns_it_out_of_the_plane_T": 1.6, "spin_magnetisation_T": 0.64, "orbital_moments_μB": {"spins along c": {"Zr": -0.008, "Co": 0.081, "Ni": 0.03}, "spins along a": {"Zr": -0.009, "Co": 0.072, "Ni": 0.028}}}, "structure": {"cell": {"a": 6.054, "c": 4.627}, "sites": [["Zr", "2a", 0, 0, 0], ["Co", "4d", 0, 0.5, 0.25], ["Ni", "8h", 0.3046, 0.3046, 0]], "relaxed_in": "r²SCAN", "starting_structure": "a calculated one from the Alexandria database"}, "ground_state": {"method": "r²SCAN", "program": "dft", "energy_above_hull_meV_per_atom": 79, "magnetic_order": "ferromagnetic"}, "notes_on_the_results": {"notes": ["Spin–orbit coupling is added to the collinear state by second variation. In r²SCAN the spin moments within atomic spheres are Zr −0.19, Co 1.96, Ni 0.42 μB. The magnetic atoms are taken to be those of Co.", "The spins lie in the plane at right angles to c. Along c they cost 0.109 meV per magnetic atom more, so K = −0.41 MJ/m³, to within about 0.05 from the k-points and how they are summed.", "In meV per magnetic atom, the energy along a less that along c is made of −0.147 from spin–orbit coupling in second variation with smearing, +0.002 from removing the smearing and +0.036 from the dipolar fields between the atoms (without a sample's shape). Half the change in each element's spin–orbit energy is Zr −0.001, Co −0.111, Ni −0.038. That splits what two elements cause together equally between them, and would add up to the first part if second order were exact.", "Orbital moments are means over a site's atoms, projected on orthogonalised (Löwdin) atomic orbitals, in second variation, and positive where parallel to the atom's spin.", "As a magnet it has no easy axis, and so no magnetic hardness.", "The dipolar part is summed over the spin density of the run without spin–orbit coupling. It leaves out each atom's field on itself, taking an atom to be all the points that lie nearest to it. With touching spheres as the atoms, it would be +0.035 meV per magnetic atom, in place of +0.036.", "In its projected form, r²SCAN sees the spin density only along the direction that is being tested, so a tilt of the spins away from that direction has no exchange field.", "The finest k-mesh has 4,096 points. The directions' energies are summed on it by tetrahedra, which have no smearing but converge more slowly with the k-mesh. The density, the spin and orbital moments and the elements' shares have a Gaussian smearing of 0.1 eV. The PAW data and the cutoff, of 561 eV, are the defaults of the DFT code."]}, "run_times": {"this_property": ["r²SCAN single point (7 atoms, 8×8×8 k-mesh, spin-polarised): 32 s on 4 vCPUs (Intel Xeon).", "NumPy and SciPy, dipolar sum over the spin density: 5 s on 4 vCPUs (Intel Xeon).", "r²SCAN single point with force-theorem magnetic anisotropy, continued from the converged state (7 atoms, 8×8×8 k-mesh, 16×16×16 k-mesh for the non-self-consistent bands, spin-polarised): 3.9 min on 4 vCPUs (Intel Xeon).", "Together these used 18 vCPU-minutes."]}}